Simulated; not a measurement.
{"material": "amorphous Ge₂₇Sb₂₂Te₅₁", "family": "selector and phase-change alloys", "design": {"base": "Te", "second": "Sb", "second_percent": 22, "third": "Ge", "third_percent": 27, "fourth": null, "fourth_percent": 0}, "nominal_atomic_percent": {"Ge": 27.0, "Sb": 22.0, "Te": 51.0}, "method": "One cell of this glass, which learned potentials quenched from the melt and DFT then relaxed. One cell's values scatter about the glass's. The melts were cooled under a load, which was chosen to bring six trial glasses near their measured densities. So fast a quench leaves more disorder than a real glass has, and the composition may really crystallise or unmix. VASP then calculated the cells in r²SCAN+rVV10 at one k-point, without spin. A cell counts as relaxed if no force is over 0.15 eV/Å. A learned potential proposes how the ions follow a strain or a field, and directions in which it slides are pinned. That can leave one cell's modulus a fifth too high. The moduli are Voigt's averages, an upper bound. Neighbours are counted within 0.4 Å of the sum of their covalent radii but not across four-membered rings, and their means are over the atoms. The mean bond length averages each kind of bond's median. The formation energy is from the elements' crystals and molecules, whose runs had their own cutoff and k-meshes, with no correction. The electrons' responses are plain r²SCAN's. The spectrum is of independent electrons on a finer mesh, with the empty bands raised by HSE06's shift. Tauc's line is fitted where α is 100,000 to 400,000 per cm. The index is at 1550 nm, from that spectrum alone. The index leaves out the defects' absorption, below the Tauc gap or under 0.25 eV in r²SCAN. A nearly gapless cell's index can be a fifth from the others'.", "check_against_measurements": {"summary": "Against measurements on chalcogenide films and glasses, this method's mean error, and its root-mean-square error in a change, were: density 3% low and 4% (32 cases, and 1 with no value); Young's modulus 14% low and 20% (32 cases); index 7% high and 11% (18 cases); dielectric constant κ 4% high and 24% (8 cases, and 2 with no value); Tauc gap 22% low and 29% (27 cases). Over amorphous materials of all sorts, they were 1% high and 2% for 50 bond lengths, and 1% high and 13% for 53 coordination numbers. Between like materials the Tauc gap did no better than predicting no change. There were too few cases to judge dielectric constant κ. No formation energy or thermal conductivity was compared.", "properties": {"density": {"bar": "met", "least_change_taken_as_resolved": "10%"}, "Young's modulus": {"bar": "missed, with an error in a change of 20%, against a bar of 13% and 44% for predicting no change", "least_change_taken_as_resolved": "22%"}, "refractive index": {"bar": "missed, with an error in a change of 11%, against a bar of 3.5% and 22% for predicting no change", "least_change_taken_as_resolved": "13%"}, "mean bond length": {"bar": "missed, with an error in a change of 2.7% among films, against a bar of 2% and 22% for predicting no change", "least_change_taken_as_resolved": "4%"}, "mean coordination number": {"bar": "missed, with an error in a change of 13% (15% among films), against a bar of 10% and 69% for predicting no change", "least_change_taken_as_resolved": "17%"}}, "failed": {"Tauc gap, between like materials": "an error in a change of 29%, against a bar of 9% and 24% for predicting no change"}}, "atoms_in_the_cell": {"Ge": 27, "Sb": 22, "Te": 51}, "density_g_per_cm3": 5.634, "youngs_modulus_gpa": 22.809, "mean_coordination": 2.84, "mean_bond_length_angstrom": 2.773, "formation_energy_ev_per_atom": 0.053, "bulk_modulus_gpa": 18.728, "shear_modulus_gpa": 8.793, "failures": [], "structure_from_the_learned_potential": {"cubic_cell_side_angstrom": 14.72, "positions_angstrom": {"Ge": [[10.455, 7.368, 8.932], [4.799, 13.853, 4.536], [14.242, 5.526, 5.784], [7.025, 9.489, 10.524], [11.967, 13.696, 4.932], [11.3, 7.807, 11.205], [6.297, 14.202, 13.336], [3.798, 14.35, 12.389], [3.535, 1.429, 8.706], [0.506, 13.803, 9.233], [9.482, 13.94, 1.009], [8.939, 0.853, 11.672], [6.798, 9.531, 4.979], [1.981, 0.67, 10.674], [8.822, 12.341, 2.982], [9.922, 4.008, 9.764], [8.152, 7.366, 7.817], [8.16, 13.196, 5.298], [5.033, 7.767, 13.365], [12.635, 1.694, 9.036], [8.598, 7.039, 13.321], [10.482, 9.984, 12.016], [0.769, 14.29, 6.774], [10.415, 3.977, 6.447], [6.385, 5.813, 3.959], [12.093, 13.951, 12.456], [3.823, 5.145, 9.319]], "Sb": [[0.442, 12.913, 4.52], [6.159, 1.899, 8.472], [0.632, 9.146, 5.31], [5.257, 7.08, 7.815], [10.803, 3.022, 0.462], [14.036, 2.603, 13.336], [9.22, 11.037, 9.91], [2.305, 5.627, 0.938], [12.614, 1.968, 2.492], [8.461, 1.651, 1.489], [1.634, 13.66, 1.102], [8.874, 9.599, 14.123], [2.126, 5.829, 11.308], [3.387, 1.242, 0.837], [13.419, 7.23, 2.517], [14.191, 9.716, 9.049], [11.96, 10.95, 0.953], [9.835, 5.298, 2.039], [3.896, 11.913, 1.61], [0.839, 9.017, 14.098], [2.958, 3.8, 4.374], [4.715, 9.598, 9.127]], "Te": [[12.633, 13.717, 9.477], [6.884, 0.737, 5.271], [3.256, 8.649, 11.441], [12.709, 7.746, 5.416], [4.709, 4.251, 2.19], [10.89, 9.786, 7.984], [8.131, 4.745, 7.696], [14.715, 14.64, 12.992], [1.41, 8.053, 7.811], [12.099, 14.07, 0.764], [9.015, 13.252, 13.147], [7.404, 5.761, 0.479], [4.532, 8.247, 5.239], [2.74, 11.259, 4.684], [5.259, 4.246, 5.927], [14.593, 10.316, 1.802], [11.35, 2.08, 11.786], [8.341, 3.919, 3.944], [12.042, 5.265, 8.451], [5.852, 14.024, 1.311], [11.079, 11.305, 3.789], [1.53, 6.405, 4.061], [6.866, 14.283, 9.941], [10.059, 1.8, 8.105], [0.709, 3.085, 10.864], [1.381, 11.56, 10.193], [6.385, 10.431, 12.933], [13.714, 11.29, 6.304], [4.416, 12.881, 10.282], [3.404, 14.179, 6.946], [5.536, 3.627, 10.642], [12.534, 4.681, 3.711], [8.719, 7.814, 5.241], [2.729, 12.182, 13.612], [10.794, 5.797, 12.736], [2.241, 3.596, 7.863], [7.129, 6.913, 11.113], [10.411, 1.024, 4.011], [12.736, 11.111, 12.601], [13.891, 7.715, 11.069], [3.291, 8.578, 0.821], [6.597, 11.515, 6.641], [14.416, 6.431, 14.409], [14.122, 1.706, 6.425], [10.944, 8.238, 1.48], [0.979, 2.955, 1.095], [3.851, 4.921, 13.329], [7.246, 2.017, 13.47], [7.074, 10.411, 2.531], [10.201, 13.207, 6.885], [2.858, 0.789, 3.605]]}}, "structure_relaxed_by_dft": {"cubic_cell_side_angstrom": 14.866, "positions_angstrom": {"Ge": [[10.454, 7.642, 9.083], [4.778, 13.82, 4.511], [14.447, 5.584, 5.786], [7.146, 9.628, 10.748], [12.129, 13.848, 4.817], [11.379, 7.931, 11.368], [6.385, 14.462, 13.447], [3.806, 14.552, 12.424], [3.463, 1.309, 8.657], [0.494, 13.868, 9.252], [9.607, 14.206, 0.998], [9.137, 0.925, 11.783], [6.924, 9.631, 5.083], [1.941, 0.577, 10.713], [8.89, 12.499, 2.969], [9.966, 4.098, 9.871], [8.208, 7.35, 7.88], [8.267, 13.304, 5.318], [5.124, 7.795, 13.588], [12.849, 1.784, 9.179], [8.747, 7.191, 13.585], [10.62, 10.126, 12.187], [0.779, 14.268, 6.785], [10.419, 4.119, 6.421], [6.341, 5.731, 4.08], [12.292, 13.976, 12.662], [3.661, 5.136, 9.275]], "Sb": [[0.354, 12.928, 4.493], [6.105, 1.948, 8.395], [0.675, 9.265, 5.452], [5.364, 7.164, 7.972], [10.775, 3.399, 0.566], [14.116, 2.528, 13.332], [9.31, 11.242, 10.145], [2.371, 5.585, 0.94], [12.67, 2.085, 2.383], [8.499, 1.815, 1.383], [1.744, 13.664, 1.111], [9.019, 9.763, 14.32], [2.154, 5.918, 11.452], [3.302, 1.262, 0.971], [13.624, 7.235, 2.598], [14.356, 9.745, 9.175], [12.091, 10.962, 0.943], [9.798, 5.524, 2.355], [4.172, 12.088, 1.428], [0.845, 9.04, 14.332], [2.868, 3.779, 4.436], [4.827, 9.673, 9.334]], "Te": [[12.779, 13.974, 9.593], [6.858, 0.611, 5.149], [3.371, 8.668, 11.608], [12.827, 7.735, 5.437], [4.77, 4.157, 2.334], [10.867, 10.058, 8.12], [8.144, 4.714, 7.807], [0.042, 14.694, 13.14], [1.425, 8.079, 7.951], [12.238, 14.189, 0.748], [9.098, 13.489, 13.277], [7.462, 5.937, 0.579], [4.644, 8.339, 5.447], [2.692, 11.278, 4.677], [5.118, 4.266, 6.064], [14.709, 10.288, 1.89], [11.597, 2.338, 11.875], [8.318, 3.828, 4.03], [11.957, 5.52, 8.483], [5.989, 14.28, 1.27], [11.186, 11.425, 3.74], [1.598, 6.499, 4.061], [6.977, 14.566, 10.0], [10.297, 1.939, 8.162], [0.652, 3.024, 10.892], [1.387, 11.639, 10.244], [6.493, 10.555, 13.152], [13.796, 11.34, 6.395], [4.635, 13.035, 10.404], [3.427, 14.11, 6.966], [5.45, 3.685, 10.559], [12.61, 4.673, 3.814], [8.872, 7.938, 5.377], [2.814, 12.291, 13.651], [10.884, 5.889, 12.894], [2.054, 3.457, 7.797], [7.314, 7.052, 11.351], [10.566, 1.036, 3.986], [12.938, 11.251, 12.646], [13.98, 7.722, 11.194], [3.313, 8.641, 0.803], [6.708, 11.628, 6.71], [14.641, 6.391, 14.606], [14.315, 1.64, 6.598], [11.234, 8.226, 1.248], [0.977, 3.01, 1.298], [3.922, 4.981, 13.423], [7.403, 2.158, 13.519], [7.194, 10.457, 2.6], [10.376, 13.418, 6.818], [2.902, 0.727, 3.724]]}}, "run_times": ["melt and quench on a learned NEP in LAMMPS, and an anneal on PET-MAD-S 1.6, 6 runs (100 atoms): 1,056 to 1,284 s each on 4 vCPUs (AMD EPYC).", "r²SCAN+rVV10 relaxation in VASP, 6 runs (100 atoms): 553 to 2,122 s each on 16 vCPUs (AMD EPYC, Intel Xeon).", "r²SCAN response to a field in VASP (100 atoms): 2,384 s on 16 vCPUs (AMD EPYC).", "r²SCAN+rVV10 force constants in VASP (100 atoms): 596 s on 16 vCPUs (AMD EPYC).", "r²SCAN+rVV10 elastic constants in VASP, 5 runs (100 atoms): 932 to 1,455 s each on 16 vCPUs (AMD EPYC, Intel Xeon).", "HSE06 levels in VASP, 4 runs (100 atoms): 183 to 254 s each on 16 vCPUs (AMD EPYC).", "r²SCAN optical spectrum in VASP, 4 runs (100 atoms): 362 to 651 s each on 16 vCPUs (AMD EPYC, Intel Xeon).", "r²SCAN response to a field in VASP, with no result, 3 runs: 64 to 7,663 s each on 16 vCPUs (AMD EPYC, Intel Xeon).", "r²SCAN+rVV10 elastic constants in VASP, with no result: 334 s on 16 vCPUs (Intel Xeon)."]}